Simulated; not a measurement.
{"formula": "Mg2GeSe4", "space_group": "Pnma", "property": "point defect", "of": {"defect": "N on Se's site", "site": ["Se", "4c", 0.0709, 0.25, 0.748]}, "method": {"name": "r²SCAN supercell at one k-point, searched from several starting structures in PBEsol, corrected for its size, and set against HSE06's band edges", "program": "VASP 6.6.1, with our DFT code for the band edges and the permittivity, and pydefect 0.10.1 for the correction", "known_error": "Twenty-four acceptors' levels were 0.26 eV from measured ones on average, and mostly too deep, and localised holes were up to 0.8 eV too deep; formation energies were 0.5 eV off for Schottky and Frenkel pairs, nearly all in halides, and a like calculation of neutral oxygen vacancies was 0.8 eV off."}, "notes": ["N₂ is taken as no richer than at 1000 K and 1 bar, and all else is at 0 K.", "The remaining notes are on the crystal's structure and ground state.", "The gap in r²SCAN is typically 20 to 30% too narrow, by our tests."], "caution": "Some of these results are doubtful; see the notes after them.", "structure": {"cell": {"a": 13.503, "b": 7.856, "c": 6.341}, "sites": [["Mg", "4a", 0, 0, 0], ["Mg", "4c", 0.2312, 0.25, 0.4968], ["Ge", "4c", 0.4116, 0.25, 0.9108], ["Se", "4c", 0.0709, 0.25, 0.748], ["Se", "4c", 0.4073, 0.25, 0.2787], ["Se", "8d", 0.168, 0.5157, 0.2458]], "relaxed_in": "r²SCAN", "starting_structure": "a calculated one from the Materials Project"}, "values": {"host_band_gap_eV": 2.43, "stable_charges": [0, -1], "further_charges_may_be_stable": true, "transition_levels": [{"charges": "0/-1", "above_valence_band_eV": 0.62, "below_conduction_band_eV": 1.81, "kind": "hole localised at the defect"}], "formation_energy_with_fermi_level_at_valence_band_top_eV": {"0": 2.94, "-1": 3.55}, "formation_energy_with_fermi_level_in_mid_gap_eV": 2.34, "growth_for_these_energies": {"favours_the_defect": "most", "chemical_potentials_from_elements_at_0_K_eV": {"N": -1.03, "Se": -0.53}, "in_equilibrium_with": ["elemental Ge", "N₂ gas at 1000 K and 1 bar", "solid MgSe from the Materials Project"]}, "unpaired_electrons": {"0": 1, "-1": 0}, "capture_of_a_carrier": {"charge_before": 0, "captures": "electron", "zero_phonon_line_eV": 1.81, "relaxation_energy_eV": 0.68, "mean_phonon_energy_meV": 22, "huang_rhys_factor": 30.3, "classical_barrier_to_nonradiative_capture_eV": 0.47, "emission_peak_if_radiative_eV": 1.13, "emission_width_at_300_K_eV": 0.46}}, "ground_state": {"method": "r²SCAN", "program": "our DFT code", "energy_above_hull_meV_per_atom": 0, "magnetic_order": "none"}, "notes_on_the_results": {"notes": ["Charges from +1 to −1 were calculated, in a supercell of 56 atoms whose images lie 10.1 Å apart. There, at one mean-value k-point, away from Γ, VASP relaxed ten defect structures with PBEsol, and then, with r²SCAN, the best at each charge that the defect held. A relaxation stops, often at its first step in the second functional, once it is predicted to gain under 4 meV more in the first or 8 meV in the second, and that gain is counted. One that runs out of steps may have up to 50 meV left. The size correction (after Kumagai and Oba) uses a static permittivity of 9.8 to 11.5 by axis. Of three sites it is on the one that is lowest at a charge of −1, by 0.03 and 0.27 eV in PBEsol. Its other charges were started only there, and on another site its levels may differ.", "Aligned by the mean electrostatic potential, HSE06's valence-band top lies 0.34 eV below r²SCAN's, and its conduction-band bottom 0.22 eV above r²SCAN's, whose gap is 1.87 eV with the supercell's settings. Unless it is said below, a deep level stays put while those edges move, so its depth changes by that edge's shift.", "At the level (0/−1) the hole is localised on a pair of Se that were 3.85 Å apart. Its energy is taken from the orbital that it empties, in the distorted cell with that orbital filled, since r²SCAN would spread it out, and moves with the valence-band top from r²SCAN to HSE06. It isn't known whether the defect can turn positive, since no starting structure put a second hole into the first one's distortion.", "At a charge of −1, it has 1 Ge at 1.85 Å and 3 Mg at 2.06 to 2.15 Å, where Se had 1 Ge at 2.38 Å and 3 Mg at 2.70 Å, and lies 0.3 Å off the site, and one Mg atom has moved 0.9 Å towards the defect's site. At a charge of 0 the defect has the localised hole. It is shared by two Se, which close from 3.85 to 3.34 Å and hold 44% and 34% of its orbital.", "At a charge of 0 the defect can capture an electron from the conduction-band bottom, which frees 1.81 eV. The atoms then move, by 4.9 amu^½ Å in mass-weighted distance, and give 0.68 eV to phonons, so the emission peaks at 1.13 eV. Of that relaxation, 0.13 eV is the correction for the cell's size, mostly for the ions' polarisation beyond it. The motion and its forces are only those within the cell. By the forces that set off that motion, the phonons' mean energy is 22 meV, and so the Huang–Rhys factor is 30. That makes the band 0.29 eV wide at half its height in the cold, and 0.46 eV at 300 K. The two states' parabolas cross 0.47 eV up, which is the classical barrier to capture without light. Any error in HSE06's gap passes into these energies. Stiff modes rule the phonons' mean energy, so the Huang–Rhys factor is a lower bound. In our tests in GaN, this method's emission peaks were 0.15 to 0.9 eV too low.", "Only the nearest neighbours are listed, so longer bonds may be left out. HSE06 often makes so wide a gap too narrow, by a few tenths of an eV or, in the widest, by over 2 eV, so levels may lie further from one edge or both than is given, and one just inside the true gap may be missed. The edges' error also passes into the formation energies of charged states, and of those with a shallow or localised carrier.", "The remaining notes are on the crystal's structure and ground state.", "Learned potentials relaxed some other structures of this formula and put them higher, and DFT didn't calculate them, so one may still be lower."]}, "run_times": {"this_property": ["Our DFT code, r²SCAN single point (28 atoms, 18 k-points): 24 s on 4 vCPUs (AMD EPYC).", "Our DFT code, HSE06 single point with band energies (28 atoms, 18 k-points, bands at 1 k-point): 2.7 min on 32 vCPUs (AMD EPYC).", "Our DFT code, r²SCAN single point with band energies (28 atoms, 32 k-points, bands at 4 k-points): 13 s on 16 vCPUs (AMD EPYC).", "Our DFT code, r²SCAN DFPT Γ-point phonons, permittivity and Born charges with their ground state (28 atoms, 24 k-points, further k-points of its own for the field's response): 5.5 min on 16 vCPUs (AMD EPYC).", "pydefect, finite-size charge corrections, 19 runs: 2 to 4 s each on 4 vCPUs, summing to 53 s.", "Its runs, timed or not, include those on the perfect crystal, and any on an element, but not those behind its hull of competing phases."]}}